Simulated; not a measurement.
{"formula": "C9H8S3", "space_group": "P2_12_12_1", "property": "band gap", "method": {"name": "HSE06, without phonons or spin–orbit coupling, but for the values that name the coupling", "program": "dft", "known_error": ""}, "notes": ["HSE06's band edges were sought on its k-mesh, at points where the ground state's bands lie at or near their edges, and where its own levels pointed to a narrower gap. So a place that symmetry doesn't fix is usually taken from those bands, and is only rough.", "Coordinates of k are in the reciprocal axes of the conventional cell."], "structure": {"cell": {"a": 5.519, "b": 10.077, "c": 16.128}, "sites": [["C", "4a", 0.0674, 0.112, 0.4314], ["C", "4a", 0.0761, 0.8138, 0.6337], ["C", "4a", 0.0798, 0.25, 0.4283], ["C", "4a", 0.0798, 0.3439, 0.1935], ["C", "4a", 0.1038, 0.8217, 0.1099], ["C", "4a", 0.1267, 0.5452, 0.1048], ["C", "4a", 0.1299, 0.3958, 0.106], ["C", "4a", 0.1907, 0.382, 0.6438], ["C", "4a", 0.2012, 0.2446, 0.6458], ["H", "4a", -0.0032, 0.3562, 0.0624], ["H", "4a", 0.0385, 0.4327, 0.6722], ["H", "4a", 0.1147, 0.8437, 0.2945], ["H", "4a", 0.0561, 0.1886, 0.6746], ["H", "4a", 0.0969, 0.9294, 0.1114], ["H", "4a", 0.1697, 0.405, 0.2403], ["H", "4a", 0.2093, 0.0562, 0.4621], ["H", "4a", 0.2318, 0.3007, 0.4566], ["S", "4a", 0.0758, 0.6714, 0.5734], ["S", "4a", 0.1295, 0.4313, 0.8773], ["S", "4a", 0.1891, 0.1753, 0.2042]], "relaxed_in": "r²SCAN+rVV10", "starting_structure": "a measured one from the Crystallography Open Database"}, "values": {"band_gap_eV": 3.32, "gap_type": "indirect, but nearly direct", "valence_top_at": "near k = (0.2, 0, 0)", "conduction_bottom_at": "zone-boundary point k = (0.5, 0, 0.5)", "least_direct_gap_eV": 3.33, "least_direct_gap_at": "zone-boundary point k = (0.5, 0, 0)", "band_gap_with_spin_orbit_eV": 3.32}, "ground_state": {"method": "r²SCAN+rVV10", "program": "dft", "energy_above_hull_meV_per_atom": 149, "band_gap_eV": 2.54, "magnetic_order": "none"}, "notes_on_the_results": {"notes": ["Spin–orbit coupling doesn't change the gap in r²SCAN on this structure, and so is taken not to change HSE06's."]}, "run_times": {"this_property": ["HSE06 single point with band energies (80 atoms, 8 k-points, bands at 5 k-points): 62 s on 32 vCPUs (Intel Xeon).", "r²SCAN single point, 2 runs (80 atoms): 12 s (12 k-points) and 22 s (48 k-points) on 16 vCPUs (Intel Xeon).", "r²SCAN single point with band energies, 4 runs (80 atoms, 12 k-points): from 11 s (bands at 5 k-points) to 1.8 min (bands at 26 k-points) on 16 vCPUs (Intel Xeon), summing to 4.4 min.", "r²SCAN+SOC single point with band energies (80 atoms, 12 k-points, with a search for the band edges over many further k-points): 5.6 min on 16 vCPUs (Intel Xeon).", "Together these used 3.4 vCPU-hours.", "Of these, the runs added for a study of the band edges with spin–orbit coupling (methods run: r²SCAN, r²SCAN+SOC) used 2.8 vCPU-hours.", "A calculation may also rest on runs that weren't added for it."]}}